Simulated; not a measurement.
{"material": "Pb(111) on TaN-ended TaN(11−21) (ε-TaN structure)", "family": "metal films on conducting carbides and nitrides", "design": {"metal": "Pb(111)", "substrate": "epsilon-TaN(11-21):TaN"}, "interface": "Pb(111) on TaN-ended TaN(11−21) (ε-TaN structure)", "metal_structure": "fcc", "model": "A clean film on a clean face, at 0 K. It is strained to a common cell with at least six of its atoms to a layer, and never to a smaller one or a multiple of that, even where the two lattices match, so it usually meets the face at many different sites. The work of adhesion is the work to part them, or twice the metal's surface energy if that is less. The contact angle follows from it by the Young–Dupré equation.", "method": "r²SCAN+rVV10 with PAW at 450 eV, in the DFT code. The learned potential PET-MAD searched for the face's reconstruction and the film's placing, and DFT relaxed the lowest that it found, with the ceramic's lower half held and the film's outer layers rigid. There is no dipole correction. Each material's crystal and surface energy, and an insulator's band edges, were calculated once beforehand, and aren't among this design's timed runs.", "check_against_measurements": {"summary": "The work of adhesion was compared with published wetting, mostly read at second hand (Samsonov 1980, Xiao 1996, Nicholas 1998, Frage 2002, and others). Nearly all is of liquid drops, whose works were divided by 0.78, the median ratio of the liquids' measured tensions to the calculated surface energies. Only six pairs on these crystals were scored, too few for a verdict. Changes between Ag, Cu, Co and Ni on TiN were 0.89 J/m² off, against 1.68 for predicting none. The one change of substrate was 2.7 J/m² off, against a single doubtful angle for Co on ZrN, so the least change is supported only for a change of metal. On TiN and TiC, Ag, Cu, Co and Sn came out 0.5 to 1.2 J/m² too high. Pairs that reacted in the laboratory or were disputed were left out, though some are allowed here, such as Co on TiC. The angle was not scored, and the height is unchecked. Those six are all on the rock salt structure. Two that were found later, Cu on Mo₂C and Ag on Ti₂SnC, were missed by 0.1 and 0.2 J/m². The second was calculated to wet fully, so its value is just twice silver's surface energy. The other structures are unchecked, as are films of Sb, Bi and compounds.", "properties": {"work of adhesion": {"bar": "missed, with an error in a change of 1.30 J/m² where at most 0.45 was allowed, on 4 independent changes where 8 were needed", "least_change_taken_as_resolved": "1.5 J/m²"}}}, "warnings": ["This face's ending names its highest atoms, or an ionic crystal's highest cation, which needn't make up its whole outer plane."], "caution": "Some of these results are doubtful; see the notes after them.", "work_of_adhesion_J_per_m2": 0.93, "work_to_part_J_per_m2": 1.57, "work_to_part_before_sides_relax_J_per_m2": 2.14, "work_to_part_by_PET_MAD_J_per_m2": 1.23, "given_back_as_sides_relax_J_per_m2": {"film": 0.38, "ceramic": 0.18}, "contact_angle_degrees": 0, "metal_surface_energy_J_per_m2": 0.47, "ceramic_surface_energy_mean_of_both_faces_J_per_m2": 3.29, "first_layer_above_highest_ceramic_atom_angstrom": 2.36, "first_layer_to_nearest_ceramic_atom": {"Pb–Ta": {"least_angstrom": 2.93, "mean_angstrom": 3.09, "film_atoms": 10, "film_atoms_near_the_least": 9, "near_means_within_angstrom": 0.35}, "Pb–N": {"least_angstrom": 2.52, "mean_angstrom": 3.06, "film_atoms": 10, "film_atoms_near_the_least": 3, "near_means_within_angstrom": 0.35}}, "in_the_top_angstrom_of_a_cell_of_the_bare_face": "3 N and 3 Ta", "area_angstrom2": 105.0, "film_principal_strains": [0.032, -0.0425], "angle_as_laid_between_film_shortest_in_plane_bond_and_face_shortest_repeat_degrees": 0.0, "k_mesh": [3, 2, 1], "crystals": ["TaN is indexed in P-62m, with a = 5.189 Å, c = 2.904 Å, as DFT relaxed it. It started from the Crystallography Open Database's entry 2106407, which PET-MAD relaxed first."], "structure_relaxed_by_PET_MAD": {"cell_angstrom": [[-6.792, 5.886, 0.0], [-4.255, -11.772, 0.0], [0.0, 0.0, 31.464]], "elements": ["Ta", "Ta", "Ta", "N", "N", "N", "N", "N", "N", "N", "N", "N", "Ta", "Ta", "Ta", "Ta", "Ta", "Ta", "Ta", "Ta", "Ta", "N", "N", "N", "N", "N", "N", "N", "N", "N", "Ta", "Ta", "Ta", "Ta", "Ta", "Ta", "Ta", "Ta", "Ta", "N", "N", "N", "N", "N", "N", "N", "N", "N", "Ta", "Ta", "Ta", "Ta", "Ta", "Ta", "Ta", "Ta", "Ta", "N", "N", "N", "N", "N", "N", "N", "N", "N", "Ta", "Ta", "Ta", "Ta", "Ta", "Ta", "Ta", "Ta", "Ta", "N", "N", "N", "N", "N", "N", "N", "N", "N", "Ta", "Ta", "Ta", "Ta", "Ta", "Ta", "Pb", "Pb", "Pb", "Pb", "Pb", "Pb", "Pb", "Pb", "Pb", "Pb", "Pb", "Pb", "Pb", "Pb", "Pb", "Pb", "Pb", "Pb", "Pb", "Pb", "Pb", "Pb", "Pb", "Pb", "Pb", "Pb", "Pb", "Pb", "Pb", "Pb", "Pb", "Pb", "Pb", "Pb", "Pb", "Pb", "Pb", "Pb", "Pb", "Pb"], "positions_angstrom": [[-0.923, -1.424, 6.257], [-6.024, -7.31, 6.257], [-6.869, -1.424, 6.257], [-3.84, -4.206, 6.33], [-4.685, 1.68, 6.33], [-9.786, -4.206, 6.33], [-6.83, -3.151, 5.5], [-7.675, 2.735, 5.5], [-5.984, -9.037, 5.5], [-8.225, 0.062, 6.574], [-2.278, 0.062, 6.574], [-7.379, -5.824, 6.574], [-6.685, 1.657, 6.729], [-4.994, -10.115, 6.729], [-5.839, -4.229, 6.729], [-4.308, -0.184, 6.825], [-9.409, -6.07, 6.825], [-3.463, -6.07, 6.825], [-2.861, -3.234, 7.735], [-3.707, 2.652, 7.735], [-8.808, -3.234, 7.735], [-0.042, -0.076, 8.11], [-5.143, -5.962, 8.11], [-5.989, -0.076, 8.11], [-7.876, 1.968, 8.535], [-6.184, -9.804, 8.535], [-7.03, -3.918, 8.535], [-3.717, -1.565, 8.486], [-8.818, -7.451, 8.486], [-2.871, -7.451, 8.486], [-6.625, 3.783, 8.735], [-4.934, -7.989, 8.735], [-5.779, -2.103, 8.735], [-2.097, -0.14, 8.731], [-7.198, -6.026, 8.731], [-8.044, -0.14, 8.731], [-4.255, -4.91, 9.685], [-5.101, 0.976, 9.685], [-10.202, -4.91, 9.685], [-1.446, -1.66, 10.141], [-6.543, -7.546, 10.139], [-7.392, -1.662, 10.14], [-2.498, -5.531, 10.451], [-3.337, 0.358, 10.459], [-8.437, -5.526, 10.45], [-5.107, -3.268, 10.474], [-5.956, 2.615, 10.45], [-4.264, -9.153, 10.463], [-3.524, -1.799, 10.676], [-8.621, -7.689, 10.657], [-9.472, -1.801, 10.667], [-8.074, 2.134, 10.665], [-6.376, -9.635, 10.675], [-7.22, -3.749, 10.674], [-0.573, -0.652, 11.67], [-5.672, -6.541, 11.674], [-6.506, -0.672, 11.675], [-2.828, -3.274, 12.136], [-3.673, 2.619, 12.128], [-8.78, -3.27, 12.13], [-4.716, -1.313, 12.412], [-5.577, 4.569, 12.346], [-3.888, -7.196, 12.386], [-7.416, 1.001, 12.351], [-1.468, 1.022, 12.399], [-6.565, -4.868, 12.389], [-4.938, -3.458, 12.635], [-5.791, 2.421, 12.588], [-4.106, -9.334, 12.615], [-2.717, -5.404, 12.609], [-3.548, 0.498, 12.623], [-8.659, -5.391, 12.6], [-1.935, -2.226, 13.654], [-7.027, -8.109, 13.649], [-7.874, -2.247, 13.659], [-4.337, -5.018, 14.021], [-5.18, 0.879, 13.988], [-10.303, -5.029, 13.961], [-6.972, 2.914, 14.295], [-5.262, -8.816, 14.332], [-6.101, -2.922, 14.361], [-2.864, -0.569, 14.35], [-8.008, -6.473, 14.319], [-8.827, -0.615, 14.323], [-4.964, -1.158, 14.53], [-5.823, 4.688, 14.444], [-4.129, -7.05, 14.531], [-7.241, 0.78, 14.451], [-1.286, 0.791, 14.526], [-6.414, -5.086, 14.507], [-9.878, -1.312, 17.394], [-6.106, -3.201, 17.189], [-9.904, 1.898, 15.976], [-9.179, -4.171, 15.992], [-13.034, -0.732, 17.086], [-11.236, -7.126, 17.13], [-8.638, -9.496, 15.948], [-12.455, -4.029, 17.398], [-11.063, -11.528, 17.303], [-14.616, -6.724, 17.331], [-11.383, 0.61, 19.836], [-8.143, -0.519, 20.233], [-11.785, 4.078, 20.265], [-10.837, -2.947, 20.126], [-7.721, -4.092, 20.159], [-13.52, -5.266, 20.259], [-10.376, -6.441, 20.107], [-14.033, -1.675, 20.132], [-12.957, -8.873, 19.59], [-9.824, -9.951, 19.997], [-12.451, 2.411, 23.104], [-9.309, 1.234, 23.104], [-6.166, 0.057, 23.104], [-11.944, -1.12, 23.104], [-8.801, -2.298, 23.104], [-14.579, -3.475, 23.104], [-11.436, -4.652, 23.104], [-8.294, -5.829, 23.104], [-14.071, -7.006, 23.104], [-10.929, -8.184, 23.104], [-10.018, -0.728, 25.964], [-6.876, -1.905, 25.964], [-10.525, 2.804, 25.964], [-9.511, -4.26, 25.964], [-13.16, 0.449, 25.964], [-12.146, -6.614, 25.964], [-9.003, -7.791, 25.964], [-12.653, -3.082, 25.964], [-11.638, -10.146, 25.964], [-15.288, -5.437, 25.964]]}, "structure_relaxed_by_DFT": {"cell_angstrom": [[-6.792, 5.886, 0.0], [-4.255, -11.772, 0.0], [0.0, 0.0, 31.464]], "elements": ["Ta", "Ta", "Ta", "N", "N", "N", "N", "N", "N", "N", "N", "N", "Ta", "Ta", "Ta", "Ta", "Ta", "Ta", "Ta", "Ta", "Ta", "N", "N", "N", "N", "N", "N", "N", "N", "N", "Ta", "Ta", "Ta", "Ta", "Ta", "Ta", "Ta", "Ta", "Ta", "N", "N", "N", "N", "N", "N", "N", "N", "N", "Ta", "Ta", "Ta", "Ta", "Ta", "Ta", "Ta", "Ta", "Ta", "N", "N", "N", "N", "N", "N", "N", "N", "N", "Ta", "Ta", "Ta", "Ta", "Ta", "Ta", "Ta", "Ta", "Ta", "N", "N", "N", "N", "N", "N", "N", "N", "N", "Ta", "Ta", "Ta", "Ta", "Ta", "Ta", "Pb", "Pb", "Pb", "Pb", "Pb", "Pb", "Pb", "Pb", "Pb", "Pb", "Pb", "Pb", "Pb", "Pb", "Pb", "Pb", "Pb", "Pb", "Pb", "Pb", "Pb", "Pb", "Pb", "Pb", "Pb", "Pb", "Pb", "Pb", "Pb", "Pb", "Pb", "Pb", "Pb", "Pb", "Pb", "Pb", "Pb", "Pb", "Pb", "Pb"], "positions_angstrom": [[-0.923, -1.424, 6.257], [-6.024, -7.31, 6.257], [-6.869, -1.424, 6.257], [-3.84, -4.206, 6.33], [-4.685, 1.68, 6.33], [-9.786, -4.206, 6.33], [-6.83, -3.151, 5.5], [-7.675, 2.735, 5.5], [-5.984, -9.037, 5.5], [-8.225, 0.062, 6.574], [-2.278, 0.062, 6.574], [-7.379, -5.824, 6.574], [-6.685, 1.657, 6.729], [-4.994, -10.115, 6.729], [-5.839, -4.229, 6.729], [-4.308, -0.184, 6.825], [-9.409, -6.07, 6.825], [-3.463, -6.07, 6.825], [-2.861, -3.234, 7.735], [-3.707, 2.652, 7.735], [-8.808, -3.234, 7.735], [-0.042, -0.076, 8.11], [-5.143, -5.962, 8.11], [-5.989, -0.076, 8.11], [-7.876, 1.968, 8.535], [-6.184, -9.804, 8.535], [-7.03, -3.918, 8.535], [-3.717, -1.565, 8.486], [-8.818, -7.451, 8.486], [-2.871, -7.451, 8.486], [-6.625, 3.783, 8.735], [-4.934, -7.989, 8.735], [-5.779, -2.103, 8.735], [-2.097, -0.14, 8.731], [-7.198, -6.026, 8.731], [-8.044, -0.14, 8.731], [-4.255, -4.91, 9.685], [-5.101, 0.976, 9.685], [-10.202, -4.91, 9.685], [-1.454, -1.669, 10.11], [-6.549, -7.555, 10.112], [-7.397, -1.672, 10.111], [-2.49, -5.541, 10.452], [-3.33, 0.347, 10.457], [-8.43, -5.54, 10.447], [-5.12, -3.263, 10.474], [-5.968, 2.622, 10.459], [-4.275, -9.15, 10.475], [-3.526, -1.804, 10.664], [-8.624, -7.696, 10.651], [-9.473, -1.805, 10.663], [-8.083, 2.13, 10.66], [-6.385, -9.64, 10.667], [-7.232, -3.755, 10.664], [-0.565, -0.649, 11.632], [-5.661, -6.538, 11.642], [-6.499, -0.657, 11.634], [-2.852, -3.301, 12.104], [-3.695, 2.585, 12.095], [-8.801, -3.301, 12.103], [-4.715, -1.318, 12.384], [-5.571, 4.564, 12.342], [-3.877, -7.204, 12.374], [-7.42, 1.015, 12.342], [-1.469, 1.026, 12.375], [-6.573, -4.862, 12.368], [-4.953, -3.457, 12.609], [-5.8, 2.421, 12.58], [-4.112, -9.34, 12.611], [-2.713, -5.408, 12.599], [-3.549, 0.484, 12.607], [-8.658, -5.404, 12.582], [-1.923, -2.238, 13.6], [-7.031, -8.113, 13.594], [-7.874, -2.233, 13.601], [-4.343, -5.017, 13.968], [-5.179, 0.877, 13.943], [-10.292, -5.024, 13.938], [-6.935, 2.951, 14.267], [-5.253, -8.795, 14.3], [-6.087, -2.896, 14.298], [-2.848, -0.563, 14.3], [-7.976, -6.443, 14.274], [-8.803, -0.573, 14.291], [-4.968, -1.148, 14.498], [-5.799, 4.705, 14.439], [-4.124, -7.045, 14.498], [-7.232, 0.791, 14.44], [-1.287, 0.79, 14.492], [-6.4, -5.061, 14.48], [-9.825, -1.214, 17.341], [-6.069, -3.19, 17.263], [-9.886, 1.995, 15.991], [-9.102, -4.045, 15.934], [-13.002, -0.736, 17.053], [-11.334, -7.233, 17.081], [-8.545, -9.427, 15.958], [-12.184, -3.972, 17.352], [-11.027, -11.224, 17.327], [-14.618, -6.57, 17.263], [-11.374, 0.633, 19.679], [-8.113, -0.521, 20.082], [-11.729, 4.158, 20.096], [-10.739, -2.857, 20.048], [-7.672, -4.084, 20.064], [-13.515, -5.203, 20.046], [-10.336, -6.32, 19.943], [-14.07, -1.714, 19.965], [-12.946, -8.854, 19.479], [-9.81, -9.854, 19.996], [-12.495, 2.384, 22.932], [-9.352, 1.207, 22.932], [-6.21, 0.03, 22.932], [-11.987, -1.148, 22.932], [-8.845, -2.325, 22.932], [-14.622, -3.502, 22.932], [-11.48, -4.679, 22.932], [-8.338, -5.856, 22.932], [-14.115, -7.034, 22.932], [-10.973, -8.211, 22.932], [-10.062, -0.755, 25.792], [-6.919, -1.932, 25.792], [-10.569, 2.776, 25.792], [-9.554, -4.287, 25.792], [-13.204, 0.422, 25.792], [-12.189, -6.641, 25.792], [-9.047, -7.818, 25.792], [-12.696, -3.11, 25.792], [-11.682, -10.173, 25.792], [-15.332, -5.464, 25.792]]}, "work_of_adhesion_is_capped": "The calculated work to part is larger than the metal's own work of cohesion, so the work of adhesion is the latter. The work to part is the interface's, and a margin of under about 0.1 J/m² doesn't settle which would break first.", "notes_on_the_results": {"warnings": ["The first layer's atoms have moved sideways against one another by 0.5 Å in rms, so that layer has turned or rearranged under the rest of the film, and the results are for that structure. In PET-MAD this placing takes 1.23 J/m² to part, against a median of 1.21 for all 16.", "Relaxed from where they part, the two sides would give 1.63 J/m². The work to part is less, since a side lies lower when it's relaxed as it was first made.", "In every placing that PET-MAD tried, some atom left its layer, so this interface is not abrupt."]}, "run_times": ["search of a film's placings with PET-MAD (130 atoms): 110 s on 16 vCPUs (AMD EPYC).", "r²SCAN+rVV10 relaxation of a slab, 5 runs (40 to 130 atoms): 52 to 410 s each on 16 vCPUs (AMD EPYC, Intel Xeon)."]}